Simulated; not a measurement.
{"formula": "Os", "space_group": "P6_3/mmc", "property": "the elastic constants, and the bulk, shear and Young's moduli", "method": {"name": "small strains, starting from the crystal as relaxed in vdW-DF2", "program": "VASP 6.6.1", "run_in": "vdW-DF2", "as_run": ["VASP strained the relaxed crystal, in vdW-DF2."], "in_general": "The cell is strained slightly along each independent direction, its atoms are relaxed, and the elastic constants are read from the stresses, in the ground state's own method and magnetic order. The moduli are Hill's means for a dense polycrystal at 0 K. They say how a perfect crystal gives at first, and nothing of when it yields or breaks. Our DFT code, VASP or ABINIT gives the forces and stresses, and our own scripts fit the constants to them. Outside our DFT code they also relax the atoms, and they correct VASP's stress for its cutoff."}, "notes": ["VASP strained the relaxed crystal, in vdW-DF2."], "structure": {"cell": {"a": 2.822, "c": 4.448}, "sites": [["Os", "2c", "1/3", "2/3", 0.25]], "relaxed_in": "vdW-DF2", "starting_structure": "a measured one from the Crystallography Open Database"}, "values": {"bulk_modulus_in_GPa": 322, "shear_modulus_in_GPa": 210, "Young's_modulus_in_GPa": 517}, "notes_on_the_results": {"notes": ["Elastic constants in GPa (atoms relaxed under strains of about 2%, x along a and y in the plane of a and b): C₁₁ = 590, C₁₂ = 176, C₁₃ = 177, C₃₃ = 662, C₄₄ = 203.", "A polycrystal, by Hill's mean: bulk modulus 322 GPa, shear modulus 210 GPa, Young's modulus 517 GPa, Poisson's ratio 0.23."]}, "run_times": {"this_calculation": ["The learned potential PET-OMat, finite-difference Hessian to precondition DFT's relaxation, 4 runs (2 atoms): 1 to 9 s each on 4 vCPUs (AMD EPYC), summing to 20 s.", "VASP, vdW-DF2 relaxation in a fixed cell for the elastic constants, 4 runs (2 atoms, 15,138 k-points): from 47 s (1 step) to 10 min (3 steps) on 16 vCPUs, summing to 23 min.", "Together these used 6.1 vCPU-hours."]}}